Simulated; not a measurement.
{"what": "Modifying a surface, as before an etch: N replaced by 3 Cl, on bare VN(100)", "coverage": "1 exchange in the cell, which is 1.5 per nm², or 1/8 for each (1×1) cell of the unreconstructed face", "series": "The coverage changes, through 1, 2 and 4 in the cell.", "method": "Plane-wave PAW DFT in our DFT code, with a smooth cutoff centred on 570 eV, a shifted 4×4 mesh, a dipole correction, and Gaussian smearing of 0.2 eV, extrapolated to zero. Slabs and gases were relaxed in r²SCAN+rVV10. RPBE and rev-vdW-DF2 are single points on the r²SCAN+rVV10 structures and lattice, and of those only rev-vdW-DF2 has dispersion. The cell keeps the untreated lattice, so a modified layer can be strained. Energies have no zero-point, thermal or spin–orbit terms, and none is a barrier. Each slab's energy had a search for lower electronic states, spin-polarised ones included. Each gas is the lowest of a few shapes, in each functional's own lowest spin, which needn't be the measured ground state.", "starting_surface": "V₃₂N₃₂, over 67.0 Å². The slab was cut from the bulk crystal, with 4 atomic layers. The lowest 2 are held at the bulk's places.", "search": "Basin hopping with short anneals, on the learned potentials PET-MAD-XS and PET-MAD-S (1.6), which have no spin, tried 4,321 structures, with the added atoms on the surface, in its bonds and beneath it. The lowest structures at a neighbouring coverage (after a further search) and with other added elements were also tried here, first on a learned potential. The surface's own atoms could move, but none was added or lost beyond the exchange, which fixes only the net composition. A structure didn't count if a molecule had come off, if two like added atoms had bonded, if one lay among the held atoms, or if it stood over 6 Å above the starting top. DFT calculated 14 of them and relaxed 4, with PET-MAD-S choosing the optimiser's steps. The lowest in this cell needn't be the real surface's form, nor one that it can reach.", "known_errors": "This surface's values haven't been checked against measurements. On elemental metals, r²SCAN+rVV10 overbound 14 measured adatoms by a mean 12% of their bonds (0.41 eV), and RPBE erred by 5%. Against nine measured enthalpies of reactions among main-group gases, the bare electronic energies were off by a mean 2% (0.16 eV) in r²SCAN+rVV10, 8% in RPBE, 5% in rev-vdW-DF2 and 2% in HSE06. Against four of tungsten's fluorides, which also lack spin–orbit coupling, r²SCAN+rVV10 overbound by a mean 7% (0.9 eV). Removal energies haven't been checked against measurements, and aren't etch rates. They can jump by several eV between coverages, with how well the hole heals. Of about 1,600 whose remaining atoms another calculation also reached, a fifth were over 10% lower with the rest in its lowest known form. RPBE's removal energies can be far below the others'. In one test each on Si, TiN and HfO₂, relaxing the slabs in RPBE at its own volume raised them by 1, 5 and 19% (up to 0.65 eV), which closed under a fifth of that difference. A second search, twice as hard and from another seed, ended over 0.05 eV a cell above or below the first in 3 of 78 plain overlayers, and in 33 of 76 rebuilt layers. Those 33 differed by a median 3% of the mean reaction energy (0.04 eV), and four by over 10%. On the same structures and one k-point, VASP differed from our DFT code by a mean 0.7% in both 173 reaction energies (0.01 eV) and 100 removal energies (0.03 eV). ", "doubts": ["Some of these results are doubtful; see the notes after them."], "lowest_structure_in_r²SCAN+rVV10": "The added atoms lie on the surface, and break none of its back bonds.", "reaction_energies_eV (negative is downhill)": [{"reaction": "N(surface) + 3 HCl(g) → 3 Cl(surface) + NH₃(g)", "mean_from_the_starting_surface": {"r²SCAN+rVV10": -2.95, "RPBE": -1.7, "rev-vdW-DF2": -2.31}, "methods_on_its_sign": "they agree"}, {"reaction": "N(surface) + 3/2 Cl₂(g) → 3 Cl(surface) + 1/2 N₂(g)", "mean_from_the_starting_surface": {"r²SCAN+rVV10": -4.83, "RPBE": -3.61, "rev-vdW-DF2": -4.05}, "methods_on_its_sign": "they agree"}], "taking_off_an_atom": {"about": "The energy to take one atom of the surface into the gas, alone or with ligands from within 5 Å. PET-MAD-S ranked up to 12 unlike atoms that have enough within that reach, mostly with only their own and the nearest others, and DFT relaxed what the easiest of those left behind. That had no further search, so each value is an upper bound on its reaction's energy in this cell. A lone atom was taken from a modified site. Bonds and moves are net changes, since a like atom can drop into the hole. Only these products were tried.", "from_this_surface": [{"leaves_as": "VCl(g)", "its_unpaired_electrons_in_r²SCAN+rVV10": 4, "energy_eV": {"r²SCAN+rVV10": 6.02, "RPBE": 4.83, "rev-vdW-DF2": 6.2}, "methods_on_the_sign": "they agree", "bonds_cut": {"V–N": 5, "V–Cl": 1}, "net_bonds_gained_by_the_rest": {"V–Cl": 1}, "its_ligands": "It had none of its 1 ligand, and took 1 from other atoms.", "atoms_tried": 7, "largest_move_of_the_rest_Å": 0.57, "doubts": ["Some of these results are doubtful; see the notes after them."], "notes_on_the_results": {"doubts": ["It's magnetic in r²SCAN+rVV10 (35.4 μB over all atoms) but hardly or not at all in rev-vdW-DF2, so that may be r²SCAN's known excess of magnetism.", "In r²SCAN+rVV10 the program warned of: unconfirmed state.", "In RPBE the program warned of: unconfirmed state.", "In rev-vdW-DF2 the program warned of: unconfirmed state."]}}], "from_the_starting_surface": [{"leaves_as": "V(g)", "its_unpaired_electrons_in_r²SCAN+rVV10": 5, "energy_eV": {"r²SCAN+rVV10": 7.63, "RPBE": 6.79, "rev-vdW-DF2": 8.02}, "methods_on_the_sign": "they agree", "bonds_cut": {"V–N": 5}, "atoms_tried": 1, "largest_move_of_the_rest_Å": 0.19, "doubts": ["Some of these results are doubtful; see the notes after them."], "with_the_rest_in_its_lowest_known_form": {"about": "Another calculation reached a lower structure of the remaining atoms, by taking VBr₄ off the surface with added Br (4 in the cell). Getting there from this one may take several hops, which weren't calculated, or only another order of the spins.", "energy_eV": {"r²SCAN+rVV10": 7.47, "RPBE": 6.84, "rev-vdW-DF2": 8.05}, "doubts": ["Some of these results are doubtful; see the notes after them."], "notes_on_the_results": {"doubts": ["It's magnetic in r²SCAN+rVV10 (34.9 μB over all atoms) but hardly or not at all in rev-vdW-DF2, so that may be r²SCAN's known excess of magnetism.", "In r²SCAN+rVV10 the program warned of: unconfirmed state.", "In RPBE the program warned of: unconfirmed state.", "In rev-vdW-DF2 the program warned of: unconfirmed state."]}}, "notes_on_the_results": {"doubts": ["It's magnetic in r²SCAN+rVV10 (34.2 μB over all atoms) but hardly or not at all in rev-vdW-DF2, so that may be r²SCAN's known excess of magnetism.", "In r²SCAN+rVV10 the program warned of: unconfirmed state.", "In RPBE the program warned of: unconfirmed state.", "In rev-vdW-DF2 the program warned of: unconfirmed state."]}}]}, "the_modified_layer": {"about": "All in r²SCAN+rVV10, as means over each group. For the surface's own atoms, two numbers are the values before and after the modification. Bonds are judged by distance. A back bond joins two of the starting surface's atoms, other than H and terminal groups, and counts as broken once it's 25% longer or another atom has gone into it. ICOHP (more negative for a stronger covalent bond, and not a bond energy) and the bond order ICOBI come from our DFT code's own, still provisional projection, and compare only between bonds of the same elements. Bader's charges are left out where their basins are in doubt. Löwdin's depend on the projection, and show only trends.", "added_atoms": [{"atoms": "2 Cl, bonded to 1 V", "height_over_those_Å": 2.23, "Bader_charge_e": -0.56, "Löwdin_charge_e": -0.35, "Cl–V": {"length_Å": 2.231, "ICOHP_eV": -4.27, "ICOBI": 0.84}}, {"atoms": "1 Cl, bonded to 2 V", "height_over_those_Å": 1.71, "Bader_charge_e": -0.67, "Löwdin_charge_e": -0.34, "Cl–V": {"length_Å": 2.472, "ICOHP_eV": -2.34, "ICOBI": 0.39}}], "lowest_and_highest_added_atom_over_the_starting_top_Å": [1.57, 2.33], "mean_distance_to_the_nearest_like_added_atom_Å": {"Cl": 4.04}, "the_surface's_atoms": [{"atoms": "4 V, bonded to 1 Cl of the added atoms", "rise_Å": 0.17, "Bader_charge_e": [1.7, 1.7], "change_of_Löwdin_charge_e": -0.02, "size_of_the_Hirshfeld_moment_μB": [1.06, 1.04], "back_bonds_an_atom": {"before": 5.0, "kept": 4.5, "lost_in_the_exchange": 0.5}, "kept_back_bonds": {"to": "N", "length_Å": [2.035, 2.067], "ICOHP_eV": [-3.49, -3.21], "ICOBI": [0.559, 0.499]}}], "broken_back_bonds_in_the_cell": 0, "the_cell's_net_and_summed_absolute_moments_μB": {"before": [5.45, 36.8], "after": [5.32, 37.4], "note": "19.2 of that last sum lies on the held atoms at the slab's back, and not in the modified layer."}}, "levels_eV": {"work_function_before_and_after": {"r²SCAN+rVV10": [3.64, 5.87], "RPBE": [3.5, 5.44], "rev-vdW-DF2": [4.04, 5.72]}, "its_change": {"r²SCAN+rVV10": 2.23, "RPBE": 1.94, "rev-vdW-DF2": 1.68}}, "other_structures": {"others_that_r²SCAN+rVV10_relaxed_to_within_0.01_to_0.2_eV_a_cell": 3, "some_with_other_sites_or_bonds (which needn't be the next lowest)": [{"r²SCAN+rVV10_energy_above_this_one_eV_a_cell": 0.04, "added_atoms": "2 Cl bonded to 2 V; 1 Cl bonded to 3 V. Broken bonds of the surface's own: 1."}]}, "structure": {"about": "Relaxed in r²SCAN+rVV10, in Cartesian Å, and without its 32 deepest atoms.", "cell": [[8.183, 0.0, 0.0], [0.0, 8.183, 0.0], [0.0, 0.0, 26.0]], "added": ["Cl 2.02 6.21 10.68", "Cl 2.04 1.98 10.67", "Cl 5.77 4.47 9.91"], "others": ["V 2.03 6.14 8.45", "V 2.08 2.01 8.44", "N 6.15 8.10 8.38", "N 4.18 2.04 8.29", "N 2.10 4.06 8.29", "N 8.09 2.11 8.28", "N 8.17 6.06 8.26", "N 4.04 6.18 8.24", "N 2.02 0.03 8.21", "V 4.00 4.11 8.20", "V 6.09 6.20 8.19", "V 0.00 8.14 8.16", "V 4.11 0.00 8.12", "V 0.18 4.09 8.10", "V 6.13 1.84 8.08", "V 6.15 8.18 6.28", "V 2.04 4.08 6.25", "N 6.12 6.15 6.21", "V 4.05 2.08 6.20", "V 0.03 6.14 6.20", "V 4.03 6.13 6.20", "N 4.07 0.01 6.20", "N 4.08 4.10 6.20", "N 8.16 4.10 6.19", "V 0.02 2.06 6.19", "N 6.13 2.07 6.18", "N 2.03 6.15 6.18", "N 2.04 2.05 6.18", "N 8.16 0.00 6.17", "V 1.99 0.03 6.15", "V 6.11 4.12 6.10"]}, "notes_on_the_results": {"doubts": ["It's magnetic in r²SCAN+rVV10 (37.4 μB over all atoms) but hardly or not at all in rev-vdW-DF2, so that may be r²SCAN's known excess of magnetism.", "In r²SCAN+rVV10 the program warned of: unconfirmed state.", "In RPBE the program warned of: unconfirmed state.", "Of the starting surface: It's magnetic in r²SCAN+rVV10 (36.8 μB over all atoms) but hardly or not at all in rev-vdW-DF2, so that may be r²SCAN's known excess of magnetism.", "Of the starting surface: In r²SCAN+rVV10 the program warned of: unconfirmed state.", "Of the starting surface: In RPBE the program warned of: unconfirmed state.", "Of the starting surface: In rev-vdW-DF2 the program warned of: unconfirmed state."]}, "run_times": ["r²SCAN+rVV10 relaxation of the starting surface in our DFT code, with other functionals' single points (64 atoms): 5,488 s on 16 vCPUs (AMD EPYC).", "r²SCAN+rVV10 relaxations of a gas in our DFT code, with other functionals' single points, 6 runs (1 to 4 atoms): 56 to 2,792 s each on 8 vCPUs (AMD EPYC).", "relaxations with the treatment undone, on the learned potential PET-MAD-S (1.6): 83 s on 32 vCPUs (AMD EPYC 9755).", "r²SCAN+rVV10 relaxations of the surfaces that products leave behind, in our DFT code, with other functionals' single points, 3 runs (63 to 64 atoms): 2,286 to 4,127 s each on 32 vCPUs (AMD EPYC, AMD EPYC 9755).", "basin hopping on the learned potentials PET-MAD-XS and PET-MAD-S (1.6), 3 runs (66 atoms): 532 to 1,175 s each on 16 vCPUs (AMD EPYC, Intel Xeon).", "r²SCAN+rVV10 relaxations of a coverage's candidates in our DFT code, with other functionals' single points (66 atoms): 12,511 s on 32 vCPUs (Intel Xeon).", "relaxations with a learned potential, and not DFT, 2 runs (66 atoms): 1 to 3 s each on one shared H100."]}